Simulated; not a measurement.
{"formula": "Al2Se3", "space_group": "Cc", "property": "point defect", "of": {"defect": "Se vacancy", "site": ["Se", "4a", 0.3628, 0.4112, 0.1152]}, "method": {"name": "HSE06 supercell at one k-point, with the atoms held where r²SCAN left them after a search in PBEsol, and corrected for its size", "program": "VASP 6.6.1, with our DFT code for the band gap and the permittivities, and pydefect 0.10.1 for the correction", "known_error": "Seven anion vacancies' levels were 0.5 eV from measured ones on average."}, "notes": ["Charges from +2 to 0 were calculated, in a supercell of 50 atoms whose images lie 10.2 Å apart. There, at one mean-value k-point, away from Γ, VASP relaxed nine defect structures with PBEsol, and then, with r²SCAN, the best at each charge that the defect held. A relaxation stops, often at its first step in the second functional, once it is predicted to gain under 4 meV more in the first or 8 meV in the second, and that gain is counted. One that runs out of steps may have up to 50 meV left. The size correction (after Kumagai and Oba) uses a static permittivity of 7.2 to 10.3 by axis. Of three sites it is on the one that is lowest at a charge of +2, by 0.18 and 1.03 eV in PBEsol. Its other charges were started only there, and on another site its levels may differ.", "Only the nearest neighbours are listed, so longer bonds may be left out.", "The remaining notes are on the crystal's structure and ground state.", "The gap in r²SCAN is typically 20 to 30% too narrow, by our tests."], "caution": "Some of these results are doubtful; see the notes after them.", "values": {"host_band_gap_eV": 2.89, "stable_charges": [2, 0], "further_charges_may_be_stable": true, "transition_levels": [{"charges": "+2/0", "above_valence_band_eV": 0.92, "below_conduction_band_eV": 1.98}]}, "structure": {"cell": {"a": 11.824, "b": 6.78, "c": 7.392, "beta": 121.09}, "sites": [["Al", "4a", 0, 0.0657, 0], ["Al", "4a", 0.1589, 0.4035, 0.4879], ["Se", "4a", 0.0292, 0.4139, 0.1035], ["Se", "4a", 0.2021, 0.0889, 0.6288], ["Se", "4a", 0.3628, 0.4112, 0.1152]], "relaxed_in": "r²SCAN", "starting_structure": "a measured one from the Crystallography Open Database"}, "ground_state": {"method": "r²SCAN", "program": "our DFT code", "energy_above_hull_meV_per_atom": 0, "magnetic_order": "none"}, "notes_on_the_results": {"notes": ["VASP then ran HSE06 on three of the defect's structures and on the perfect cell, with the atoms held. Those are the states that were stable in r²SCAN or might become so, and the hybrid hasn't tested any other charge. The valence-band top is the perfect cell's highest level, moved by r²SCAN's step from its k-point to the true top, and the gap of 2.9 eV is HSE06's by our DFT code.", "As the Fermi level rises through the gap, the defect's charge seems to go from +2 to 0. (+2/0) lies 0.92 eV above the valence-band top and 1.98 eV below the conduction-band bottom. It takes more than one electron at once (negative U), and there the charge +1 lies 0.85 eV higher. No negative state was found to be stable in the gap.", "Counting from the valence-band top, the study from r²SCAN's energies, in the same gap, has (+2/0) at 0.83 eV.", "At a charge of +2, one Al atom nearby moves 1.6 Å away from the site, and then has 4 Se at 2.33 to 2.66 Å, while 2 other Al atoms move 1.3 to 1.4 Å away from the site. At a charge of 0, one Al atom nearby moves 1.2 Å away from the site, and then has 4 Se at 2.29 to 2.48 Å, while 2 other Al atoms move 0.6 to 0.7 Å towards the site.", "No run was made at a negative charge, since the search stops where PBEsol shows no level of the defect's own for more electrons, so such a state isn't ruled out.", "The study in r²SCAN has these doubts, which the hybrid hasn't tested. A separate search, for the crystal's doping limits, found this defect lower, with a formation energy at the valence-band top of 3.94 eV at a charge of −1 and 6.11 eV at −2, though perhaps on another site. So a stable charge or a level may be missing or wrong here.", "HSE06 often makes so wide a gap too narrow, by a few tenths of an eV or, in the widest, by over 2 eV, so levels may lie further from one edge or both than is given, and one just inside the true gap may be missed."]}, "run_times": {"this_property": ["Our DFT code, r²SCAN single point (10 atoms, 36 k-points): 8 s on 4 vCPUs (AMD EPYC).", "Our DFT code, HSE06 single point with band energies (10 atoms, 36 k-points, bands at 5 k-points): 94 s on 16 vCPUs (AMD EPYC).", "Our DFT code, r²SCAN single point with band energies (10 atoms, 75 k-points, bands at 4 k-points): 13 s on 4 vCPUs (AMD EPYC).", "Our DFT code, r²SCAN DFPT Γ-point phonons, permittivity and Born charges with their ground state (10 atoms, 60 k-points, further k-points of its own for the field's response): 46 s on 16 vCPUs (AMD EPYC).", "pydefect, finite-size charge corrections, 10 runs: 2 to 4 s each on 4 vCPUs (AMD EPYC), summing to 28 s.", "Its runs, timed or not, include those on the perfect crystal, and the semilocal search for the defect's structures."]}}